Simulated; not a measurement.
{"formula": "Li3Mg2RhO6", "space_group": "C2/m", "property": "Bader charges", "method": {"name": "r²SCAN, with Bader's analysis of the density", "program": "our DFT code", "known_error": "In our tests on over 100 crystals, our DFT code's and VASP's mean charges of an element differed by 0.01 e in the median, and by about 0.3 e at most, in perchlorates, where our DFT code's match a calculation with all the electrons."}, "notes": ["A Bader charge is not an oxidation state: in a salt it's usually smaller, and in an alloy it also counts how the atoms share the space.", "Our own script averages the atoms' charges, and gives any maximum of the density on a bond between two like atoms of a non-metal or metalloid to those atoms.", "The remaining notes are on the crystal's structure and ground state.", "r²SCAN can choose the wrong magnetic order, or give one to a crystal that really has none."], "caution": "The crystal's structure or ground state is in some doubt; see the notes after the results.", "structure": {"cell": {"a": 5.105, "b": 8.886, "c": 5.078, "beta": 109.34}, "sites": [["Li", "2a", 0, 0, 0], ["Li", "4g", 0, 0.335, 0], ["Mg", "4h", 0, 0.1684, 0.5], ["Rh", "2d", 0, 0.5, 0.5], ["O", "4i", 0.26, 0, 0.7271], ["O", "8j", 0.2372, 0.3398, 0.7339]], "relaxed_in": "r²SCAN", "starting_structure": "a calculated one from the Open Quantum Materials Database"}, "values": {"mean_charges_e": {"Li": 0.9, "Mg": 1.74, "Rh": 1.75, "O": -1.32}, "mean_basin_volumes_Å3": {"Li": 3.0, "Mg": 4.4, "Rh": 10.0, "O": 13.5}}, "ground_state": {"method": "r²SCAN", "program": "our DFT code", "energy_above_hull_meV_per_atom": 12, "magnetic_order": "antiferromagnetic"}, "notes_on_the_results": {"notes": ["The remaining notes are on the crystal's structure and ground state.", "Without a U, the gap in r²SCAN of a compound with moments on an open d shell can be several times too narrow.", "The ground state leaves out spin–orbit coupling, which is strong on Rh, and can change or remove the moments, and with them the order and any gap."]}, "run_times": {"this_property": ["Our DFT code, r²SCAN single point with Bader charges (24 atoms, 432 k-points, spin-polarised): 37 s on 16 vCPUs (Intel Xeon)."]}}